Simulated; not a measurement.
{"formula": "CrNb3(PO4)6", "space_group": "R3", "property": "dielectric response", "method": {"name": "r²SCAN+U (U = 1 eV on Cr) finite displacements for the vibrations and the Born charges, by forces and Berry phases, and HSE06 perturbation theory for the electronic permittivity, at 0 K, in its magnetic order", "program": "dft", "known_error": "In our tests of this method on magnetic insulators in which HSE06 gave a value, most of them with a U, the electronic permittivity was typically 5% from the measured one (12 crystals, whose mean errors reached 10%), and the static one typically 7% (15, many measured at room temperature, whose mean errors reached 21%)."}, "notes": ["Perturbation theory here doesn't take r²SCAN with spin, so the electronic permittivity is HSE06's, on the same structure.", "The indices and the reflectance, at normal incidence, hold well below the gap and above the vibrations, and the polarisability is by Clausius and Mossotti's relation. A single permittivity is a mean over directions, and the single index and the reflectance follow from the mean electronic permittivity. The principal indices are listed lowest first, and the birefringence is their spread.", "Tensors have x along a and y in the plane of a and b, and a Born tensor is that of the atom at its site's listed position, with a row for each direction of the field. An element's sites are numbered in the structure's order.", "The listed frequencies are harmonic, at Γ and transverse, with each degenerate set given once. Stability away from Γ wasn't calculated.", "The static permittivity is for a cell that keeps its shape, so it leaves out any part from a piezoelectric strain.", "The remaining notes are on the crystal's structure and ground state.", "In our tests on oxides, the gap in r²SCAN with a U missed measured ones by 0.5 eV on average, and was about as often too wide as too narrow.", "r²SCAN+U can choose the wrong magnetic order, or give one to a crystal that really has none."], "caution": "The crystal's structure or ground state is in some doubt; see the notes after the results.", "structure": {"cell": {"a": 8.615, "c": 22.204}, "sites": [["Cr", "3a", 0, 0, 0.0013], ["Nb", "3a", 0, 0, 0.2176], ["Nb", "3a", 0, 0, 0.4991], ["Nb", "3a", 0, 0, 0.715], ["P", "9b", 0.0042, 0.2789, 0.1051], ["P", "9b", 0.0084, 0.7183, 0.6083], ["O", "9b", 0.0159, 0.824, 0.5513], ["O", "9b", 0.048, 0.2106, 0.7622], ["O", "9b", 0.013, 0.8199, 0.2661], ["O", "9b", 0.0558, 0.2088, 0.0518], ["O", "9b", 0.1535, 0.4739, 0.1165], ["O", "9b", 0.1609, 0.4731, 0.83], ["O", "9b", 0.1736, 0.709, 0.3286], ["O", "9b", 0.1812, 0.7209, 0.6161]], "relaxed_in": "r²SCAN+U (U = 1 eV on Cr)", "starting_structure": "a calculated one from the Materials Project"}, "values": {"static_permittivity": 10.4, "electronic_permittivity": 3.16, "ionic_permittivity": 7.28, "refractive_index": 1.78, "principal_refractive_indices": [1.755, 1.787, 1.787], "birefringence": 0.032, "reflectance_below_the_gap": 0.078, "electronic_polarisability_Å3_per_formula_unit": 47.5, "static_permittivity_tensor": [[10.5, 0, 0], [0, 10.5, 0], [0, 0, 10.3]], "electronic_permittivity_tensor": [[3.19, 0, 0], [0, 3.19, 0], [0, 0, 3.08]], "born_charges_e": [{"site": "Cr", "mean": 3.88, "tensor": [[3.93, -0.11, 0], [0.11, 3.93, 0], [0, 0, 3.78]]}, {"site": "Nb1", "mean": 7.07, "tensor": [[7.25, -0.28, 0], [0.28, 7.25, 0], [0, 0, 6.73]]}, {"site": "Nb2", "mean": 6.97, "tensor": [[7.05, 0.11, 0], [-0.11, 7.05, 0], [0, 0, 6.82]]}, {"site": "Nb3", "mean": 7.09, "tensor": [[7.01, -0.5, 0], [0.5, 7.01, 0], [0, 0, 7.24]]}, {"site": "P1", "mean": 4.86, "tensor": [[5.0, 0.1, 0.9], [-0.39, 5.18, -0.18], [1.55, 0.67, 4.4]]}, {"site": "P2", "mean": 4.8, "tensor": [[4.18, 0.04, 0.33], [-0.52, 5.55, 0.3], [0.84, 1.06, 4.66]]}, {"site": "O1", "mean": -2.25, "tensor": [[-1.47, 0.68, -0.81], [0.95, -2.61, 1.56], [-0.95, 1.23, -2.68]]}, {"site": "O2", "mean": -2.49, "tensor": [[-1.57, 1.22, 0.55], [1.11, -4.04, -1.37], [0.85, -1.91, -1.87]]}, {"site": "O3", "mean": -2.47, "tensor": [[-2.52, 1.97, -0.99], [1.54, -3.11, 1.14], [-0.96, 1.47, -1.79]]}, {"site": "O4", "mean": -1.84, "tensor": [[-1.49, 0.38, 0.42], [0.6, -1.91, -0.93], [0.42, -0.81, -2.12]]}, {"site": "O5", "mean": -2.47, "tensor": [[-1.58, -1.19, -0.66], [-1.12, -3.98, -1.37], [-0.84, -1.63, -1.84]]}, {"site": "O6", "mean": -2.29, "tensor": [[-1.64, -0.9, -1.0], [-0.84, -2.54, -1.78], [-0.6, -1.4, -2.67]]}, {"site": "O7", "mean": -2.28, "tensor": [[-2.94, 0.04, -1.66], [0.25, -1.06, 0.23], [-1.77, 0.08, -2.83]]}, {"site": "O8", "mean": -1.9, "tensor": [[-3.07, 0.17, -0.73], [0.43, -1.19, 0.09], [-1.16, -0.05, -1.45]]}], "infrared_active_frequencies_cm-1": [53, 85, 118, 131, 136, 146, 150, 155, 163, 168, 176, 188, 195, 209, 218, 232, 262, 264, 273, 279, 282, 303, 308, 314, 315, 317, 336, 353, 370, 373, 376, 410, 420, 422, 438, 445, 449, 457, 540, 554, 558, 564, 576, 583, 597, 602, 628, 634, 661, 669, 913, 920, 926, 941, 950, 958, 1057, 1061, 1065, 1112, 1161, 1168, 1179, 1201, 1207, 1294], "permittivity_that_each_adds": [0.0, 0.01, 0.01, 0.0, 0.0, 0.01, 0.04, 0.01, 0.12, 0.19, 0.0, 0.31, 0.01, 0.01, 0.04, 0.19, 0.15, 0.13, 0.06, 0.16, 0.45, 0.16, 0.25, 0.32, 0.36, 0.01, 1.79, 0.55, 0.09, 0.0, 0.22, 0.02, 0.0, 0.01, 0.0, 0.0, 0.02, 0.0, 0.01, 0.0, 0.0, 0.0, 0.02, 0.0, 0.0, 0.0, 0.05, 0.0, 0.0, 0.0, 0.64, 0.07, 0.33, 0.0, 0.04, 0.12, 0.02, 0.04, 0.02, 0.0, 0.05, 0.05, 0.07, 0.0, 0.01, 0.0], "other_optical_frequencies_cm-1": [], "highest_polar_longitudinal_frequency_cm-1": 1298}, "ground_state": {"method": "r²SCAN+U", "program": "dft", "energy_above_hull_meV_per_atom": 0, "magnetic_order": "ferromagnetic", "kind_of_order_is_decided_in_this_method": false}, "notes_on_the_results": {"notes": ["Of the 7.28 that the ions add to the mean permittivity, 1.79 comes from the vibration at 336 cm⁻¹ (kinetic energy 72% O, 13% Nb and 12% Cr) and 0.64 from that at 913 cm⁻¹ (65% O and 34% P). The lowest vibration that adds 0.1 or more is at 163 cm⁻¹ (44% O, 37% Nb and 19% P), and adds 0.12. The polar vibrations' mean frequency, weighted by what each adds and taken over inverse squares, is 312 cm⁻¹. That leaves out those under 163 cm⁻¹, which together add only 0.08.", "The lowest optical vibration's kinetic energy is 90% O, and the highest one's 64% O and 36% P.", "For comparison, the crystal was relaxed again and calculated wholly in PBEsol, with a U of 2.8 eV on Cr. Its volume there is 0.7% larger. Its gap on the k-mesh is then 2.54 eV. That gives a mean electronic permittivity of 3.67 and a static one of 11.2, with the lowest vibration at 56 cm⁻¹. That relaxation, and any run in PBEsol with phonons or Berry phases, count in this record's times, but not in its values.", "The remaining notes are on the crystal's structure and ground state.", "The magnetic order is undecided, since the lowest states are too close to rank with confidence. The spins lie 8.6 Å or more apart and hardly couple, so they would be paramagnetic at all but the lowest temperatures."]}, "run_times": {"this_property": ["r²SCAN+U finite-difference Γ-point phonons with their ground state (34 atoms, 50 k-points, spin-polarised): 51 min on 16 vCPUs (Intel Xeon).", "r²SCAN+U single point with Berry-phase polarisation, 69 runs (34 atoms, 4×4×4 k-mesh, spin-polarised): 20 s to 2.6 min each on 16 vCPUs, summing to 85 min.", "HSE06 single point (34 atoms, 2×2×2 k-mesh, spin-polarised): 52 s on 16 vCPUs (Intel Xeon).", "HSE06 DFPT permittivity and Born charges with their ground state (34 atoms, 2×2×2 k-mesh, further k-points of its own for the field's response, spin-polarised): 6.9 min on 32 vCPUs (Intel Xeon).", "PBEsol+U single point (34 atoms, 25 k-points, spin-polarised): 39 s on 4 vCPUs (Intel Xeon).", "PBEsol+U single point (34 atoms, 98 k-points, spin-polarised): 28 s on 16 vCPUs (Intel Xeon).", "PBEsol+U relaxation (34 atoms, 25 k-points, spin-polarised, 7 steps): 35 s on 16 vCPUs (Intel Xeon).", "PBEsol+U single point with band energies, 3 runs (34 atoms, 98 k-points, spin-polarised): from 50 s (bands at 7 k-points) to 89 s (bands at 44 k-points) on 16 vCPUs (Intel Xeon), summing to 3.7 min.", "PBEsol+U DFPT Γ-point phonons, permittivity and Born charges with their ground state (34 atoms, 50 k-points, further k-points of its own for the field's response, spin-polarised): 5.5 min on 16 vCPUs (Intel Xeon).", "Together these used 43 vCPU-hours."]}}